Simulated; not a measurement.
{"formula": "Tl2SrUBr8", "space_group": "P-1", "property": "effective masses", "method": {"name": "r²SCAN+U without spin–orbit coupling or phonons, as the bare bands' conductivity masses, averaged over each edge's carriers at 300 K", "program": "The DFT code and BoltzTraP2 26.3.1"}, "notes": ["A carrier's mass is the harmonic mean over directions.", "The distance to the next band is the least at one k-point, among the states within 0.1 eV of the edge.", "A density-of-states mass is that of one band with both spins which would hold as many carriers.", "The moments are held in their order, which a real crystal may have lost at 300 K. Another order, even of nearly the same energy, can halve or double a heavy mass.", "Values are capped at 50 mₑ. A heavier mass is only rough, and the interpolation's noise can make it far too light.", "These masses can depend strongly on the U, and with the same U two codes differed by a quarter in one of our tests. Real carriers in such a crystal may hop as small polarons, which are left out.", "In reality an actinide's 5f bands are much changed by spin–orbit coupling and by correlation, which are left out, so the figures for any edge that is made of them are only a rough guide.", "Coordinates of k are in the reciprocal axes of the conventional cell.", "The remaining notes are on the crystal's structure and ground state.", "The ground state's moments on uranium are the spins alone, without the orbital moments that spin–orbit coupling brings. The real moments on uranium, and their order, may be quite different, or they may vanish.", "An order of f orbitals can distort a crystal far more here than it really does.", "In our tests on UO₂, CeO₂ and CeF₃, the gap in r²SCAN+U was about 1 to 3 eV too narrow (against the measured gaps in Chen and Kaltsoyannis, J. Phys. Chem. C 126, 11426, 2022; Lukens et al., Chemical Science, 2023; and Itoh et al., Journal of Luminescence, 2009).", "With spin–orbit coupling a gap in r²SCAN+U is usually too narrow, so it needn't be nearer the real one than the gap without.", "r²SCAN+U can choose the wrong magnetic order, or give one to a crystal that really has none."], "caution": "Some of these results are doubtful; see the notes after them.", "structure": {"cell": {"a": 7.364, "b": 7.899, "c": 8.983, "alpha": 74.69, "beta": 73.26, "gamma": 74.25}, "sites": [["Tl", "2i", 0.4396, 0.3789, 0.2754], ["Sr", "1a", 0, 0, 0], ["U", "1b", 0, 0, 0.5], ["Br", "2i", 0.1656, 0.6415, 0.5611], ["Br", "2i", 0.2152, 0.6213, 0.0221], ["Br", "2i", 0.2503, 0.0697, 0.6539], ["Br", "2i", 0.2613, 0.0503, 0.1989]], "relaxed_in": "r²SCAN+U (U = 1 eV on uranium)", "starting_structure": "a calculated one from the Alexandria database"}, "values": {"electron_mass_mₑ": 46, "electron_masses_by_direction_mₑ": {"at 3° from b": 19, "at 5° from [10−1]": "over 50", "at 21° from [1−11]": "over 50"}, "electron_density_of_states_mass_mₑ": 11, "effective_density_of_conduction_states_at_300_K_per_cm3": 8.7e+20, "conduction_bottom_at": "zone-boundary point k = (0, 0.5, 0.5)", "distance_to_the_next_conduction_band_of_its_spin_eV": 0.09, "distance_to_the_conduction_bottom_of_the_other_spin_eV": 0.96, "hole_mass_mₑ": 6.0, "hole_masses_by_direction_mₑ": {"at 5° from [01−1]": 3.6, "at 21° from [1−1−1]": 6.9, "at 18° from [110]": 13}, "hole_density_of_states_mass_mₑ": 7.1, "effective_density_of_valence_states_at_300_K_per_cm3": 4.7e+20, "valence_top_at": "near k = (0.31, 0.2, −0.33)", "distance_to_the_next_valence_band_of_its_spin_eV": 0.0, "distance_to_the_valence_top_of_the_other_spin_eV": 0.0}, "ground_state": {"method": "r²SCAN+U", "program": "dft", "energy_above_hull_meV_per_atom": 49, "magnetic_order": "ferromagnetic", "kind_of_order_is_decided_in_this_method": false}, "notes_on_the_results": {"notes": ["Electrons, whose edge lies at the zone-boundary point k = (0, 0.5, 0.5): 19.0 mₑ at 3° from b, 86 at 5° from [10−1] and 850 at 21° from [1−11], with a harmonic mean of 45.9. Their density-of-states mass, that of one band with both spins which would hold as many carriers as all their valleys do, is 10.6 mₑ. At the edge's own wavevector, the next band of its spin lies 0.13 eV higher. Among the states within 0.1 eV of the edge, that vertical distance falls to about 0.09 eV. The other spin's edge lies about 0.96 eV higher.", "The remaining notes are on the crystal's structure and ground state.", "The crystal's relaxation moved far from the starting structure.", "The crystal's relaxation began in space group P2/m with 12 atoms in the primitive cell, and didn't keep that symmetry.", "The magnetic order is undecided, since the lowest states are too close to rank with confidence. The spins lie 7.4 Å or more apart and hardly couple, so they would be paramagnetic at all but the lowest temperatures."], "on_the_method": {"known_error": "We have no test on magnets or on bands as narrow as its electrons' and holes', whose masses depend strongly on the functional and the U, and whose real carriers often hop as small polarons."}}, "run_times": {"this_property": ["r²SCAN+U single point with band energies, 6 runs (12 atoms, 80 k-points, spin-polarised): from 57 s (bands at 62 k-points) to 3.6 min (bands at 303 k-points) on 16 vCPUs (Intel Xeon), summing to 12 min.", "BoltzTraP2, band interpolation and Boltzmann transport (12 atoms, 11 bands, 343 irreducible k-points): 5 s on 4 vCPUs (AMD EPYC).", "Together these used 3.3 vCPU-hours."]}}